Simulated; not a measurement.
{"material": "amorphous Ti₀.₇Nb₀.₃O₂.₁₅ on GaAs", "family": "amorphous insulators on silicon, germanium and other cubic channels", "design": {"channel": "GaAs", "host": "Ti", "guest": "Nb", "share": 0.3, "nitrogen": 0}, "what": "one periodic stack of amorphous Ti₀.₇Nb₀.₃O₂.₁₅ and GaAs(001), with two interfaces", "formula": "Ga48Nb12Ti28As40O98", "method": "A stack is periodic, with two abrupt interfaces on GaAs(001), and has no native oxide, interlayer, hydrogen or fixed charge. Both of the channel's faces end in Ga. The insulator has just enough extra anions to take the electrons of the faces' cut bonds. The insulator was melted and quenched between the faces by the learned potential PET-MAD, with every mass set to 25 u, under restraints that keep the channel whole, its back bonds free of anions, the anions apart and the film unpolarised. Then r²SCAN relaxed it for up to about eight steps at one k-point, with the channel's inner planes held, and lined up the two sides by the potentials at their atoms. The insulator's edges are medians over 6 cells of the glass alone, which PET-MAD quenched and r²SCAN relaxed. They are from PBE0 with 1/ε∞ of exact exchange, in one snapshot of PET-MAD's zero-point and 300 K vibrations. The channel's edges are HSE06's at r²SCAN's lattice, with the valence edge raised as spin–orbit coupling raises r²SCAN's. The code is our DFT code, but for the channel's lattice and spin–orbit shift and the glass's ε∞, which are VASP's.", "check_against_measurements": {"summary": "This method failed its check, against internal photoemission from one group on 12 channels and photoemission from seven groups on silicon. Between channels, a change in the insulator's conduction edge over the channel's valence edge was 0.68 eV off (root mean square), where 0.5 was allowed and predicting no change gives 0.70. A change of insulator was 0.69 eV off for electrons, against 0.64, and 0.87 for holes, against 0.92. Without silica, both were about twice as far off as predicting no change. Against internal photoemission, the conduction edges of insulators other than silica lay 0.5 eV too low on silicon, on average, and 0.5 eV too high on germanium. Barriers for holes were 0.7 eV too high on average, and Al₂O₃'s and HfO₂'s on silicon 0.9 to 2.3 eV too high. Nine of the alloy channels weren't compared, SiGe among them. The channel's gap, which the barrier for electrons subtracts, is unchecked, as are the density, the permittivity and the bonds.", "properties": {}}, "caveats": ["The potential feels no long-range field, and it sets where the ions near the interface end up, and so the interface's dipole. Melting eight pairs again in r²SCAN moved their mean barriers by up to 0.7 eV, and the standard errors leave that out.", "A stack has a gap if r²SCAN gives it over 0.3 eV at its one k-point. The others are averaged in, and the mean is unsound if they are the majority.", "By our own rule, a cell is partly crystallised if its cations' strongest Bragg peak is over half a perfect crystal's. Glassy ones have 0.15 to 0.4 of it, and some lie between.", "The hybrid's gaps of these glasses can miss those of real films by about 2 eV either way. Silica's is 9.9 eV against a measured 8.9 (Afanas'ev and Stesmans, 2000)."], "this_stack": {"electron_barrier_ev": 0.814, "hole_barrier_ev": 3.0, "r2scan_gap_at_one_k_point_ev": 1.422}, "mean_of_all_stacks": {"electron_barrier_ev": 0.665, "hole_barrier_ev": 3.15, "percent_with_a_gap": 100.0}, "partly_crystallised": false, "strongest_bragg_peak_of_the_cations": 0.238, "mean_atom_of_the_channel_faces": {"bonds_to_insulator_anions": 2.0, "bonds_to_insulator_cations": 0.125, "bonds_along_the_face": 0.0, "share_with_under_four_bonds": 0.062}, "largest_force_left_ev_angstrom": 0.097, "quench_ps": 14.1, "structure_from_learned_potential": {"lattice_angstrom": [[11.336, 0.0, 0.0], [0.0, 11.336, 0.0], [0.0, 0.0, 33.007]], "sites_fractional": [["Ga", 0.0329, 0.0322, 0.4316], ["Ga", 0.2267, 0.2469, 0.4278], ["Ga", 0.0285, 0.5359, 0.4276], ["Ga", 0.2524, 0.7309, 0.4216], ["Ga", 0.5147, 0.0184, 0.4316], ["Ga", 0.7222, 0.2284, 0.433], ["Ga", 0.5199, 0.4955, 0.4264], ["Ga", 0.7331, 0.7111, 0.4309], ["As", 0.1176, 0.3811, 0.3846], ["As", 0.3756, 0.1292, 0.3886], ["As", 0.1288, 0.8785, 0.3878], ["As", 0.3827, 0.6094, 0.3828], ["As", 0.6247, 0.3589, 0.3835], ["As", 0.8759, 0.127, 0.3907], ["As", 0.622, 0.866, 0.3923], ["As", 0.8831, 0.6349, 0.3843], ["Ga", 0.9934, 0.2508, 0.3442], ["Ga", 0.2534, 0.0018, 0.3447], ["Ga", 0.0051, 0.7588, 0.3426], ["Ga", 0.2482, 0.4945, 0.3419], ["Ga", 0.4957, 0.2444, 0.3421], ["Ga", 0.7518, 0.9969, 0.3472], ["Ga", 0.5005, 0.7495, 0.3438], ["Ga", 0.753, 0.4984, 0.3444], ["As", 0.125, 0.125, 0.3005], ["As", 0.375, 0.375, 0.3005], ["As", 0.125, 0.625, 0.3005], ["As", 0.375, 0.875, 0.3005], ["As", 0.625, 0.125, 0.3005], ["As", 0.875, 0.375, 0.3005], ["As", 0.625, 0.625, 0.3005], ["As", 0.875, 0.875, 0.3005], ["Ga", 0.0, 0.0, 0.2576], ["Ga", 0.25, 0.25, 0.2576], ["Ga", 0.0, 0.5, 0.2576], ["Ga", 0.25, 0.75, 0.2576], ["Ga", 0.5, 0.0, 0.2576], ["Ga", 0.75, 0.25, 0.2576], ["Ga", 0.5, 0.5, 0.2576], ["Ga", 0.75, 0.75, 0.2576], ["As", 0.125, 0.375, 0.2147], ["As", 0.375, 0.125, 0.2147], ["As", 0.125, 0.875, 0.2147], ["As", 0.375, 0.625, 0.2147], ["As", 0.625, 0.375, 0.2147], ["As", 0.875, 0.125, 0.2147], ["As", 0.625, 0.875, 0.2147], ["As", 0.875, 0.625, 0.2147], ["Ga", 0.0, 0.25, 0.1717], ["Ga", 0.25, 0.0, 0.1717], ["Ga", 0.0, 0.75, 0.1717], ["Ga", 0.25, 0.5, 0.1717], ["Ga", 0.5, 0.25, 0.1717], ["Ga", 0.75, 0.0, 0.1717], ["Ga", 0.5, 0.75, 0.1717], ["Ga", 0.75, 0.5, 0.1717], ["As", 0.125, 0.125, 0.1288], ["As", 0.375, 0.375, 0.1288], ["As", 0.125, 0.625, 0.1288], ["As", 0.375, 0.875, 0.1288], ["As", 0.625, 0.125, 0.1288], ["As", 0.875, 0.375, 0.1288], ["As", 0.625, 0.625, 0.1288], ["As", 0.875, 0.875, 0.1288], ["Ga", 0.999, 0.9996, 0.0844], ["Ga", 0.2507, 0.2545, 0.0843], ["Ga", 0.9934, 0.5048, 0.0859], ["Ga", 0.2491, 0.7519, 0.0848], ["Ga", 0.5024, 0.9974, 0.0851], ["Ga", 0.7529, 0.2517, 0.0847], ["Ga", 0.4919, 0.5038, 0.084], ["Ga", 0.7507, 0.7531, 0.0853], ["As", 0.1273, 0.3967, 0.0433], ["As", 0.3679, 0.1151, 0.0428], ["As", 0.1232, 0.8737, 0.0409], ["As", 0.3676, 0.6318, 0.0388], ["As", 0.6236, 0.3806, 0.0415], ["As", 0.881, 0.1319, 0.0402], ["As", 0.6393, 0.8843, 0.0416], ["As", 0.865, 0.6227, 0.0402], ["Ga", 0.0255, 0.2544, 0.0032], ["Ga", 0.2131, 0.0246, 0.9953], ["Ga", 0.0037, 0.735, 0.999], ["Ga", 0.2172, 0.5353, 0.993], ["Ga", 0.5306, 0.2111, 0.0111], ["Ga", 0.7417, 0.0333, 0.9941], ["Ga", 0.5124, 0.7546, 0.0029], ["Ga", 0.7133, 0.527, 0.9955], ["O", 0.7392, 0.3288, 0.4775], ["O", 0.7683, 0.6932, 0.4868], ["O", 0.9413, 0.8306, 0.7132], ["O", 0.1463, 0.6831, 0.7384], ["O", 0.9305, 0.2659, 0.7328], ["O", 0.6349, 0.2586, 0.6808], ["Ti", 0.3511, 0.8636, 0.4982], ["Nb", 0.8841, 0.0016, 0.5286], ["O", 0.7625, 0.5317, 0.6352], ["Ti", 0.8826, 0.1537, 0.771], ["O", 0.0715, 0.4622, 0.7852], ["O", 0.2554, 0.4509, 0.9477], ["O", 0.5776, 0.0094, 0.649], ["O", 0.3338, 0.6269, 0.6109], ["O", 0.3926, 0.888, 0.6118], ["O", 0.7421, 0.72, 0.6901], ["O", 0.3227, 0.4648, 0.8597], ["O", 0.4893, 0.4623, 0.6701], ["O", 0.7391, 0.6612, 0.7857], ["O", 0.955, 0.6741, 0.8679], ["Ti", 0.2641, 0.7742, 0.7138], ["O", 0.7842, 0.0827, 0.7241], ["Ti", 0.7386, 0.694, 0.637], ["Nb", 0.6426, 0.012, 0.7695], ["O", 0.6262, 0.3167, 0.5859], ["O", 0.2382, 0.5487, 0.5212], ["Ti", 0.0975, 0.1632, 0.9301], ["O", 0.0502, 0.0073, 0.9668], ["O", 0.7191, 0.6309, 0.8668], ["O", 0.1432, 0.1302, 0.4496], ["O", 0.3287, 0.7718, 0.5428], ["O", 0.1892, 0.8513, 0.4901], ["O", 0.6467, 0.4373, 0.7443], ["O", 0.7217, 0.8449, 0.6059], ["O", 0.9696, 0.0831, 0.5679], ["O", 0.3428, 0.0566, 0.6831], ["Ti", 0.7423, 0.7725, 0.5335], ["O", 0.5664, 0.2141, 0.5257], ["O", 0.0944, 0.8497, 0.8995], ["Ti", 0.0424, 0.8659, 0.6679], ["Nb", 0.4253, 0.0415, 0.636], ["O", 0.1405, 0.6406, 0.4516], ["Nb", 0.3528, 0.9151, 0.8069], ["O", 0.6222, 0.1294, 0.9781], ["O", 0.7248, 0.9264, 0.5124], ["O", 0.3441, 0.9565, 0.8599], ["Ti", 0.5469, 0.3625, 0.7086], ["O", 0.9001, 0.8438, 0.55], ["Nb", 0.3943, 0.9246, 0.9199], ["O", 0.3781, 0.6817, 0.6886], ["O", 0.7365, 0.5051, 0.9409], ["Ti", 0.9384, 0.1356, 0.6214], ["O", 0.5908, 0.6309, 0.9781], ["Ti", 0.6928, 0.9176, 0.9051], ["O", 0.1901, 0.7995, 0.6503], ["Ti", 0.0592, 0.2883, 0.7016], ["O", 0.7664, 0.1297, 0.5303], ["Ti", 0.4492, 0.604, 0.6497], ["O", 0.051, 0.4195, 0.8716], ["Ti", 0.8327, 0.4683, 0.5905], ["O", 0.2043, 0.2498, 0.8983], ["O", 0.5708, 0.7005, 0.6296], ["O", 0.3486, 0.265, 0.5295], ["Ti", 0.0613, 0.7051, 0.9115], ["O", 0.4516, 0.8671, 0.969], ["O", 0.3546, 0.8331, 0.7501], ["O", 0.8526, 0.3083, 0.5837], ["O", 0.4348, 0.4383, 0.5623], ["O", 0.4053, 0.184, 0.6101], ["Nb", 0.1615, 0.6929, 0.5126], ["O", 0.3258, 0.0625, 0.7774], ["Ti", 0.5711, 0.8522, 0.593], ["Nb", 0.824, 0.7208, 0.8393], ["O", 0.5478, 0.9819, 0.9013], ["O", 0.4665, 0.9842, 0.486], ["O", 0.4775, 0.4677, 0.4785], ["Ti", 0.9742, 0.9444, 0.9268], ["O", 0.4978, 0.5903, 0.8947], ["O", 0.737, 0.1234, 0.7973], ["Ti", 0.6408, 0.6161, 0.9192], ["O", 0.6652, 0.7792, 0.9247], ["O", 0.7575, 0.4612, 0.5379], ["O", 0.3432, 0.7695, 0.9087], ["O", 0.1111, 0.6412, 0.9693], ["Ti", 0.7739, 0.4883, 0.4817], ["O", 0.3774, 0.7689, 0.4569], ["Ti", 0.9806, 0.388, 0.8238], ["O", 0.956, 0.2367, 0.8122], ["Ti", 0.7697, 0.5123, 0.7678], ["O", 0.131, 0.7537, 0.5728], ["O", 0.6352, 0.1061, 0.4548], ["O", 0.5577, 0.0701, 0.7269], ["O", 0.7999, 0.9828, 0.9424], ["O", 0.2679, 0.3639, 0.4625], ["O", 0.3681, 0.7325, 0.8271], ["Nb", 0.3523, 0.6402, 0.872], ["O", 0.2788, 0.0202, 0.9426], ["Nb", 0.2059, 0.4148, 0.8951], ["O", 0.9938, 0.2692, 0.9482], ["O", 0.7943, 0.1113, 0.6394], ["O", 0.9798, 0.0241, 0.7719], ["Nb", 0.3461, 0.4201, 0.5088], ["O", 0.8011, 0.655, 0.5735], ["O", 0.4251, 0.2795, 0.7304], ["O", 0.6708, 0.557, 0.4396], ["Ti", 0.8157, 0.7544, 0.7385], ["O", 0.5237, 0.9463, 0.8022], ["O", 0.7232, 0.8736, 0.7549], ["Ti", 0.6038, 0.0597, 0.5171], ["O", 0.55, 0.9987, 0.5652], ["O", 0.943, 0.7777, 0.9484], ["O", 0.006, 0.0719, 0.8955], ["Nb", 0.9691, 0.6949, 0.5811], ["Ti", 0.2752, 0.7672, 0.6019], ["O", 0.0074, 0.6595, 0.5203], ["O", 0.0124, 0.999, 0.6439], ["O", 0.9201, 0.4879, 0.4658], ["Ti", 0.4672, 0.2864, 0.5694], ["Ti", 0.3311, 0.1483, 0.7315], ["O", 0.8347, 0.4516, 0.8122], ["O", 0.1446, 0.9051, 0.7152], ["O", 0.9448, 0.7546, 0.6339], ["O", 0.1674, 0.1801, 0.9866], ["O", 0.1743, 0.8802, 0.8003], ["Ti", 0.0548, 0.5483, 0.7402], ["O", 0.5846, 0.7673, 0.5469], ["O", 0.1864, 0.2088, 0.7215], ["O", 0.1861, 0.6119, 0.8902], ["O", 0.9558, 0.996, 0.4797], ["Ti", 0.7212, 0.2893, 0.5445], ["O", 0.7822, 0.871, 0.8586], ["O", 0.8911, 0.5751, 0.7352], ["O", 0.9827, 0.5331, 0.5918], ["Ti", 0.6876, 0.1092, 0.6826], ["Nb", 0.0504, 0.8795, 0.7657], ["O", 0.9327, 0.7729, 0.7879], ["O", 0.0221, 0.2434, 0.6503], ["O", 0.0917, 0.4483, 0.7004]]}, "structure_after_r2scan": {"lattice_angstrom": [[11.336, 0.0, 0.0], [0.0, 11.336, 0.0], [0.0, 0.0, 33.007]], "sites_fractional": [["Ga", 0.0307, 0.0284, 0.4338], ["Ga", 0.2201, 0.2458, 0.4317], ["Ga", 0.0193, 0.5253, 0.4251], ["Ga", 0.254, 0.7241, 0.4222], ["Ga", 0.5119, 0.0122, 0.4314], ["Ga", 0.7195, 0.2227, 0.4351], ["Ga", 0.5194, 0.4923, 0.4275], ["Ga", 0.7344, 0.7064, 0.4331], ["As", 0.1186, 0.3755, 0.3845], ["As", 0.3738, 0.1313, 0.3909], ["As", 0.1304, 0.8763, 0.39], ["As", 0.3847, 0.6066, 0.3831], ["As", 0.6253, 0.356, 0.3849], ["As", 0.875, 0.1239, 0.3922], ["As", 0.6229, 0.8616, 0.393], ["As", 0.8789, 0.6332, 0.384], ["Ga", 0.9919, 0.2473, 0.3441], ["Ga", 0.2534, 0.0021, 0.3456], ["Ga", 0.0054, 0.7583, 0.3432], ["Ga", 0.247, 0.4932, 0.3418], ["Ga", 0.4942, 0.2434, 0.3427], ["Ga", 0.7507, 0.9955, 0.3474], ["Ga", 0.5009, 0.7492, 0.3437], ["Ga", 0.7508, 0.4964, 0.3443], ["As", 0.125, 0.125, 0.3005], ["As", 0.375, 0.375, 0.3005], ["As", 0.125, 0.625, 0.3005], ["As", 0.375, 0.875, 0.3005], ["As", 0.625, 0.125, 0.3005], ["As", 0.875, 0.375, 0.3005], ["As", 0.625, 0.625, 0.3005], ["As", 0.875, 0.875, 0.3005], ["Ga", 0.0, 0.0, 0.2576], ["Ga", 0.25, 0.25, 0.2576], ["Ga", 0.0, 0.5, 0.2576], ["Ga", 0.25, 0.75, 0.2576], ["Ga", 0.5, 0.0, 0.2576], ["Ga", 0.75, 0.25, 0.2576], ["Ga", 0.5, 0.5, 0.2576], ["Ga", 0.75, 0.75, 0.2576], ["As", 0.125, 0.375, 0.2147], ["As", 0.375, 0.125, 0.2147], ["As", 0.125, 0.875, 0.2147], ["As", 0.375, 0.625, 0.2147], ["As", 0.625, 0.375, 0.2147], ["As", 0.875, 0.125, 0.2147], ["As", 0.625, 0.875, 0.2147], ["As", 0.875, 0.625, 0.2147], ["Ga", 0.0, 0.25, 0.1717], ["Ga", 0.25, 0.0, 0.1717], ["Ga", 0.0, 0.75, 0.1717], ["Ga", 0.25, 0.5, 0.1717], ["Ga", 0.5, 0.25, 0.1717], ["Ga", 0.75, 0.0, 0.1717], ["Ga", 0.5, 0.75, 0.1717], ["Ga", 0.75, 0.5, 0.1717], ["As", 0.125, 0.125, 0.1288], ["As", 0.375, 0.375, 0.1288], ["As", 0.125, 0.625, 0.1288], ["As", 0.375, 0.875, 0.1288], ["As", 0.625, 0.125, 0.1288], ["As", 0.875, 0.375, 0.1288], ["As", 0.625, 0.625, 0.1288], ["As", 0.875, 0.875, 0.1288], ["Ga", 0.9986, 0.9995, 0.0847], ["Ga", 0.2502, 0.2543, 0.0847], ["Ga", 0.9934, 0.5048, 0.0861], ["Ga", 0.2484, 0.7521, 0.0848], ["Ga", 0.5017, 0.9977, 0.0853], ["Ga", 0.7521, 0.2514, 0.0849], ["Ga", 0.4925, 0.5035, 0.0842], ["Ga", 0.7506, 0.7524, 0.0855], ["As", 0.1279, 0.3962, 0.0438], ["As", 0.3658, 0.115, 0.0429], ["As", 0.1223, 0.8745, 0.0408], ["As", 0.367, 0.6296, 0.0393], ["As", 0.6234, 0.3802, 0.0416], ["As", 0.8793, 0.13, 0.0408], ["As", 0.6382, 0.8837, 0.0421], ["As", 0.8643, 0.6216, 0.0405], ["Ga", 0.0225, 0.2542, 0.0049], ["Ga", 0.2111, 0.0256, 0.9954], ["Ga", 0.0024, 0.735, 0.9999], ["Ga", 0.2156, 0.535, 0.9936], ["Ga", 0.5283, 0.2116, 0.0119], ["Ga", 0.7395, 0.0302, 0.9951], ["Ga", 0.5127, 0.7517, 0.004], ["Ga", 0.7141, 0.5261, 0.9958], ["O", 0.7333, 0.3226, 0.4804], ["O", 0.7813, 0.6899, 0.4879], ["O", 0.9393, 0.8322, 0.7136], ["O", 0.1375, 0.6858, 0.7406], ["O", 0.9392, 0.2572, 0.7342], ["O", 0.6471, 0.2721, 0.6889], ["Ti", 0.3569, 0.8499, 0.503], ["Nb", 0.8839, 0.9959, 0.5313], ["O", 0.7489, 0.5175, 0.6351], ["Ti", 0.8886, 0.1461, 0.7742], ["O", 0.0614, 0.4705, 0.789], ["O", 0.2491, 0.4469, 0.9486], ["O", 0.5871, 0.0328, 0.6529], ["O", 0.3061, 0.6154, 0.6133], ["O", 0.4021, 0.8759, 0.6221], ["O", 0.7374, 0.7176, 0.6855], ["O", 0.3155, 0.4604, 0.8611], ["O", 0.4663, 0.44, 0.6698], ["O", 0.7315, 0.6642, 0.785], ["O", 0.947, 0.672, 0.869], ["Ti", 0.2608, 0.7698, 0.7142], ["O", 0.7894, 0.0816, 0.7285], ["Ti", 0.7078, 0.678, 0.633], ["Nb", 0.6487, 0.0073, 0.7714], ["O", 0.6187, 0.3142, 0.5855], ["O", 0.2393, 0.5563, 0.5241], ["Ti", 0.0836, 0.1631, 0.931], ["O", 0.0487, 0.0058, 0.9659], ["O", 0.7103, 0.6323, 0.8661], ["O", 0.1414, 0.1248, 0.4527], ["O", 0.3656, 0.7918, 0.5549], ["O", 0.1933, 0.8436, 0.5014], ["O", 0.6259, 0.4547, 0.7465], ["O", 0.6858, 0.8231, 0.6017], ["O", 0.9671, 0.081, 0.5701], ["O", 0.3528, 0.056, 0.6855], ["Ti", 0.7412, 0.7628, 0.5348], ["O", 0.565, 0.2005, 0.5275], ["O", 0.0894, 0.8472, 0.8996], ["Ti", 0.0454, 0.8783, 0.6704], ["Nb", 0.4347, 0.0361, 0.6381], ["O", 0.1293, 0.6369, 0.4501], ["Nb", 0.3578, 0.9057, 0.8076], ["O", 0.6217, 0.1284, 0.9803], ["O", 0.7253, 0.9188, 0.5153], ["O", 0.3458, 0.9492, 0.8602], ["Ti", 0.5374, 0.3644, 0.7119], ["O", 0.8983, 0.8397, 0.5546], ["Nb", 0.3937, 0.9208, 0.921], ["O", 0.3667, 0.6626, 0.6906], ["O", 0.7367, 0.5057, 0.9409], ["Ti", 0.94, 0.1488, 0.6222], ["O", 0.5929, 0.6296, 0.9793], ["Ti", 0.6899, 0.9168, 0.9057], ["O", 0.194, 0.8073, 0.6536], ["Ti", 0.0633, 0.2875, 0.7029], ["O", 0.7629, 0.1216, 0.5328], ["Ti", 0.4245, 0.5818, 0.6498], ["O", 0.0398, 0.4214, 0.8741], ["Ti", 0.8336, 0.4671, 0.5923], ["O", 0.1926, 0.2485, 0.8997], ["O", 0.5458, 0.6679, 0.6262], ["O", 0.3535, 0.2561, 0.5256], ["Ti", 0.056, 0.7026, 0.9121], ["O", 0.4497, 0.862, 0.9697], ["O", 0.3551, 0.8238, 0.7502], ["O", 0.8504, 0.3026, 0.5853], ["O", 0.4146, 0.4267, 0.5657], ["O", 0.4008, 0.1707, 0.6084], ["Nb", 0.145, 0.6796, 0.508], ["O", 0.3273, 0.0528, 0.7783], ["Ti", 0.5355, 0.8258, 0.5822], ["Nb", 0.819, 0.7198, 0.8389], ["O", 0.5458, 0.9823, 0.9029], ["O", 0.464, 0.9688, 0.4846], ["O", 0.4664, 0.4556, 0.4782], ["Ti", 0.9701, 0.9413, 0.9267], ["O", 0.4911, 0.5844, 0.8983], ["O", 0.7462, 0.1098, 0.8019], ["Ti", 0.6391, 0.6144, 0.9193], ["O", 0.6589, 0.7787, 0.9253], ["O", 0.7591, 0.4568, 0.5394], ["O", 0.3382, 0.7662, 0.9094], ["O", 0.1091, 0.6411, 0.9708], ["Ti", 0.7732, 0.4823, 0.4832], ["O", 0.3614, 0.7383, 0.4656], ["Ti", 0.9686, 0.3933, 0.8263], ["O", 0.9541, 0.2416, 0.8142], ["Ti", 0.7585, 0.516, 0.7689], ["O", 0.1364, 0.7462, 0.5728], ["O", 0.6332, 0.0974, 0.4567], ["O", 0.564, 0.0772, 0.7313], ["O", 0.7968, 0.9784, 0.9436], ["O", 0.2377, 0.3666, 0.4683], ["O", 0.3719, 0.7274, 0.8287], ["Nb", 0.3495, 0.6358, 0.8737], ["O", 0.2805, 0.0169, 0.9438], ["Nb", 0.198, 0.4129, 0.8962], ["O", 0.9825, 0.2686, 0.9503], ["O", 0.8021, 0.125, 0.6447], ["O", 0.9842, 0.0168, 0.7768], ["Nb", 0.3382, 0.4163, 0.5099], ["O", 0.8003, 0.6506, 0.5782], ["O", 0.4257, 0.275, 0.736], ["O", 0.665, 0.5565, 0.4447], ["Ti", 0.8116, 0.7508, 0.7337], ["O", 0.5276, 0.9376, 0.8031], ["O", 0.7203, 0.869, 0.7523], ["Ti", 0.6038, 0.0501, 0.5164], ["O", 0.5358, 0.9789, 0.5631], ["O", 0.9395, 0.7755, 0.9494], ["O", 0.9945, 0.0716, 0.8959], ["Nb", 0.9734, 0.6971, 0.5847], ["Ti", 0.2707, 0.764, 0.6048], ["O", 0.9972, 0.6467, 0.5235], ["O", 0.0164, 0.0138, 0.648], ["O", 0.9174, 0.4765, 0.4652], ["Ti", 0.4598, 0.2758, 0.5688], ["Ti", 0.3322, 0.1436, 0.7336], ["O", 0.8206, 0.4527, 0.8136], ["O", 0.145, 0.9053, 0.7186], ["O", 0.9648, 0.7663, 0.6348], ["O", 0.1611, 0.1792, 0.9867], ["O", 0.1759, 0.8692, 0.8024], ["Ti", 0.046, 0.5503, 0.7427], ["O", 0.5822, 0.7422, 0.5371], ["O", 0.1883, 0.2052, 0.7232], ["O", 0.182, 0.6095, 0.8919], ["O", 0.9545, 0.989, 0.4823], ["Ti", 0.7195, 0.2845, 0.5461], ["O", 0.7794, 0.8693, 0.8592], ["O", 0.8816, 0.5741, 0.735], ["O", 0.9809, 0.5346, 0.5983], ["Ti", 0.6935, 0.1215, 0.6873], ["Nb", 0.0518, 0.8695, 0.7683], ["O", 0.9299, 0.765, 0.7886], ["O", 0.0279, 0.2549, 0.6501], ["O", 0.0923, 0.4482, 0.7052]]}, "definitions": "The barrier for holes is the channel's valence edge less the insulator's, and that for electrons is the insulator's conduction edge less the channel's. By our own rule, the glass's valence edge passes over one filled level for every 20 anions, which in oxides usually puts it 0.2 to 0.7 eV under the highest, and with nitrogen can put it further. Its conduction edge passes over up to as many empty levels that are spread over fewer than ten atoms.", "run_times": ["r²SCAN and HSE06 on the channel's crystal in our DFT code (8 atoms): 46 s on 16 vCPUs (Intel Xeon).", "melt, quench and vibrations of the glass with PET-MAD, 6 runs (104 atoms): 1,478 to 1,916 s each on 4 vCPUs (AMD EPYC).", "r²SCAN relaxation of the glass in our DFT code, 6 runs (104 atoms): 357 to 1,342 s each on 16 vCPUs (AMD EPYC, Intel Xeon).", "levels of the glass in our DFT code, once with HSE06 and twice with dielectric-dependent PBE0, 6 runs (104 atoms): 288 to 648 s each on 16 vCPUs (AMD EPYC).", "melt and quench of the insulator on the channel with PET-MAD, 10 runs (226 atoms): 824 to 3,261 s each on 16 vCPUs (AMD EPYC).", "r²SCAN relaxation of the stack in our DFT code, 10 runs (226 atoms): 227 to 1,166 s each on 16 vCPUs (AMD EPYC, Intel Xeon)."]}